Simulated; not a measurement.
{"formula": "BaBrF", "space_group": "P4/nmm", "property": "large polarons", "method": {"name": "r²SCAN+rVV10, by Fröhlich's model and Feynman's solution of it, from the band masses, the Born charges and the vibrations at Γ, with the response to a field in r²SCAN", "program": "dft", "known_error": "In our tests on six simple semiconductors and halides, the electrons' coupling lay within 20% of the value that follows from measurements in five (listed by Devreese, arXiv:cond-mat/0004497) and was half of it in CuCl (whose measured phonon we took from memory), and holes, edges of d or f bands and compounds of Pb, Bi or Po weren't tested."}, "notes": ["Spin–orbit coupling is left out. Where an edge is made of the levels of Br, other than s levels, it can change that carrier's mass severalfold, and the other values change with the mass.", "Masses are in electron masses, at the polar phonons' energy from each band edge, and α is the Fröhlich coupling. The model leaves out short-range forces, which can trap a carrier whatever its α.", "The remaining notes are on the crystal's structure and ground state.", "The gap of a halide in r²SCAN+rVV10 is typically 25 to 35% too narrow, by our tests."], "caution": "Some of these results are doubtful; see the notes after them.", "structure": {"origin_choice": 2, "cell": {"a": 4.497, "c": 7.394}, "sites": [["Ba", "2c", 0.25, 0.25, 0.1913], ["Br", "2c", 0.25, 0.25, 0.6506], ["F", "2a", 0.75, 0.25, 0]], "relaxed_in": "r²SCAN+rVV10", "starting_structure": "a measured one from the Crystallography Open Database"}, "values": {"electron_frohlich_coupling": 3.24, "electron_polaron_binding_meV": 95, "electron_polaron_mass_m_e": 1.1, "hole_frohlich_coupling": 6.31, "hole_polaron_binding_meV": null, "hole_polaron_mass_m_e": null, "mean_longitudinal_polar_phonon_meV": 28}, "ground_state": {"method": "r²SCAN+rVV10", "program": "dft", "energy_above_hull_meV_per_atom": 0, "magnetic_order": "none"}, "notes_on_the_results": {"notes": ["ε∞ is 3.10 and ε₀ is 8.05, and 1/ε∞ − 1/ε₀, as a mean over directions, is 0.198. The longitudinal polar modes that screen most lie between 15 and 40 meV.", "Electrons, at Γ: the conductivity mass is 0.51, and α uses ⟨√m⟩² = 0.53. Summed over the polar modes, α is 3.24, and with a mean phonon of 28 meV the length √(ħ/2mω) is 16.1 Å. The polaron is bound by 95.0 meV, and its mass is 1.1.", "Holes, at Γ: the conductivity mass is 2.2, and α uses ⟨√m⟩² = 2.0, over 3 bands. Summed over the polar modes, α is 6.31, and with a mean phonon of 28 meV the length √(ħ/2mω) is 8.3 Å. The polaron is bound by 199 meV, and its mass is 22. The bands' mixing, which is left out, would make the polaron heavier. By direction and band, the masses run from about 0.52 to 6.7 or more, so one mass stands for them only roughly. The polaron's binding and mass count as no value, since so strongly coupled a carrier may well trap itself and hop, which a large polaron's model doesn't describe.", "Each band within 0.12 eV of an edge is calculated out to 0.4 Å⁻¹ from it, and interpolated smoothly between the calculated directions. The conductivity mass is from the carriers' mean squared speed in those bands, by Boltzmann's weights. Their kT is set to two fifths of the phonons' energy, so that a parabolic band's current would be carried at that energy.", "For the coupling and the range of masses, a band is taken as a parabola in each direction, which understates α and the polaron's mass where it flattens further out. Where it doesn't reach the phonons' energy, the parabola is fitted where it comes nearest to that, and is rough. In the coupling, a split-off band counts by its Boltzmann factor at 300 K, or is left out if it's over 0.04 eV away and flat in some direction. A polaron's mass is the conductivity mass times the factor that Feynman's whole solution gives for the ellipsoid that best fits its band."]}, "run_times": {"this_property": ["r²SCAN+rVV10 finite-difference Γ-point phonons with their ground state (6 atoms, 75 k-points): 12 s on 16 vCPUs (AMD EPYC).", "r²SCAN DFPT permittivity and Born charges with their ground state (6 atoms, 75 k-points, further k-points of its own for the field's response): 16 s on 4 vCPUs (AMD EPYC).", "r²SCAN+rVV10 single point with band energies (6 atoms, 75 k-points, bands at 49 k-points): 8 s on 4 vCPUs (AMD EPYC).", "Together these used 4.8 vCPU-minutes."]}}